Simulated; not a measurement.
{"formula": "Ba2Mo3O10", "space_group": "C2/m", "property": "electronic permittivity and Born charges", "method": {"name": "HSE06 perturbation theory, with the ions held, on the structure from r²SCAN+U (U = 2.7 eV on Mo), in its magnetic order and averaged over that order's domains", "program": "dft", "known_error": "In our tests of HSE06 on 15 magnetic insulators, beside four in which it gave no value or didn't finish, the electronic permittivity was typically 6% from the measured one, and no crystal's mean error was much over 10%, except in two compounds of Eu, whose values were 20 and 51% too high, but no tested crystal had a moment on a 4d or 5d metal."}, "notes": ["The indices and the reflectance, at normal incidence, hold well below the gap and above the vibrations, and the polarisability is by Clausius and Mossotti's relation. A single permittivity is a mean over directions, and the single index and the reflectance follow from the mean electronic permittivity. The principal indices are listed lowest first, and the birefringence is their spread.", "Tensors have x along a and y in the plane of a and b, and a Born tensor is that of the atom at its site's listed position, with a row for each direction of the field. An element's sites are numbered in the structure's order.", "The structure's stability wasn't tested in HSE06.", "The remaining notes are on the crystal's structure and ground state.", "The gap in r²SCAN+U may be too narrow, but a U on Mo or W can also open a gap in a crystal that is really a metal.", "r²SCAN+U can choose the wrong magnetic order, or give one to a crystal that really has none.", "A U can give moments to a compound with one d electron that really has none, as it does the metal SrVO₃, and VO₂, whose ions really pair."], "caution": "Some of these results are doubtful; see the notes after them.", "structure": {"cell": {"a": 18.464, "b": 6.118, "c": 7.851, "beta": 113.03}, "sites": [["Ba", "4i", 0.1088, 0, 0.7203], ["Ba", "4i", 0.2106, 0, 0.3123], ["Mo", "4g", 0, 0.2384, 0], ["Mo", "4i", 0.3161, 0, 0.9856], ["Mo", "4i", 0.4215, 0, 0.5423], ["O", "4e", 0.25, 0.25, 0], ["O", "4h", 0, 0.2992, 0.5], ["O", "4i", 0.024, 0, 0.1807], ["O", "4i", 0.2735, 0, 0.7375], ["O", "4i", 0.3681, 0, 0.2473], ["O", "4i", 0.473, 0, 0.8014], ["O", "8j", 0.1027, 0.2672, 0.0194], ["O", "8j", 0.1427, 0.2744, 0.4819]], "relaxed_in": "r²SCAN+U (U = 2.7 eV on Mo)", "starting_structure": "a calculated one from the Alexandria database"}, "values": {"electronic_permittivity": 5.7, "refractive_index": 2.39, "principal_refractive_indices": [2.199, 2.392, 2.558], "birefringence": 0.36, "reflectance_below_the_gap": 0.168, "electronic_polarisability_Å3_per_formula_unit": 29.7, "electronic_permittivity_tensor": [[6.54, 0, 0.07], [0, 5.72, 0], [0.07, 0, 4.84]], "born_charges_e": [{"site": "Ba1", "mean": 2.89, "tensor": [[2.54, 0, -0.03], [0, 3.42, 0], [0.1, 0, 2.7]]}, {"site": "Ba2", "mean": 3.18, "tensor": [[3.64, 0, 0.35], [0, 2.82, 0], [-0.02, 0, 3.06]]}, {"site": "Mo1", "mean": 6.14, "tensor": [[7.69, 0, 0], [0, 6.71, 0], [-0.21, 0, 4.0]]}, {"site": "Mo2", "mean": 6.81, "tensor": [[7.08, 0, 0.43], [0, 6.28, 0], [0.42, 0, 7.08]]}, {"site": "Mo3", "mean": 6.63, "tensor": [[6.37, 0, 0.09], [0, 4.95, 0], [0.49, 0, 8.57]]}, {"site": "O1", "mean": -3.04, "tensor": [[-3.64, 2.51, 0.07], [2.39, -4.24, -0.18], [-0.27, 0.27, -1.23]]}, {"site": "O2", "mean": -2.51, "tensor": [[-3.51, 0, 0.24], [0, -2.3, 0], [0.05, 0, -1.71]]}, {"site": "O3", "mean": -2.4, "tensor": [[-1.41, 0, 0.23], [0, -4.09, 0], [0.15, 0, -1.71]]}, {"site": "O4", "mean": -2.41, "tensor": [[-1.81, 0, -0.2], [0, -1.62, 0], [-0.18, 0, -3.8]]}, {"site": "O5", "mean": -2.93, "tensor": [[-1.65, 0, -0.72], [0, -1.42, 0], [-0.35, 0, -5.73]]}, {"site": "O6", "mean": -2.74, "tensor": [[-0.83, 0, 0.38], [0, -2.05, 0], [-0.15, 0, -5.33]]}, {"site": "O7", "mean": -2.59, "tensor": [[-4.94, -0.44, -0.21], [-1.04, -1.65, -0.05], [0.07, 0.07, -1.19]]}, {"site": "O8", "mean": -2.21, "tensor": [[-2.3, 1.29, -0.21], [1.22, -2.57, 0.23], [-0.08, 0.24, -1.77]]}]}, "ground_state": {"method": "r²SCAN+U", "program": "dft", "energy_above_hull_meV_per_atom": 90, "magnetic_order": "antiferromagnetic"}, "notes_on_the_results": {"notes": ["Where the gap without exact exchange is narrow or closed, as it is here, HSE06's electronic permittivity can be far off.", "The remaining notes are on the crystal's structure and ground state.", "A U works against bonds between atoms of Mo or W, and favours moments in their place. In this crystal, atoms of Mo or W have moments, and their polyhedra share edges or faces. Not all such neighbours really bond. But if these do, their moments, their couplings and the gap may be false, and a form with shorter bonds may be more stable. An oxide may also seem much more stable than it is: of 36 with such moments, the U lowered the energy above the hull in 28, and by over 100 meV per atom in 11."]}, "run_times": {"this_property": ["HSE06 single point (30 atoms, 36 k-points, spin-polarised): 44 min on 16 vCPUs (AMD EPYC).", "HSE06 DFPT permittivity and Born charges with their ground state (30 atoms, 36 k-points, further k-points of its own for the field's response, spin-polarised): 41 min on 32 vCPUs (Intel Xeon).", "Together these used 34 vCPU-hours."]}}